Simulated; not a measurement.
{"series": "CH3N(CH3)NH* → N(CH3)2* + NH*, on the clean faces of conductors", "what_changes": "the face", "about": "These values are gathered from the members' own records, and the series may have further members that aren't given here. A pair of members is compared in the methods that have both. The methods disagree on it if two put it in opposite orders, each by more than any stated margin, and it's otherwise too close to tell if one is within that margin. Signs are counted likewise. A percentage is null where the mean size is within the margin. Agreement between methods doesn't show that they're right.", "quantities": [{"quantity": "the reaction's energy, in eV", "methods_and_checks": ["Plane-wave PAW DFT. rev-vdW-DF2 made the structures and vibrations, from starts that learned potentials proposed, and r²SCAN+rVV10, optB88-vdW and RPBE are single points on those structures. optB88-vdW is close kin to rev-vdW-DF2, so their agreement shows little, and RPBE has no dispersion, so it binds large fragments too weakly. A star marks what is adsorbed. Each fragment is alone in its cell on a clean face, where a film that grows is crowded and rough. Energies are electronic, with no zero-point energy unless they say so. Against 9 binding energies of H, O and small molecules on Ru, Rh and Ir, derived from measurements, the mean absolute error was 0.33 eV (29% of the mean size) in rev-vdW-DF2, 0.49 (43%) in r²SCAN+rVV10, 0.33 (29%) in optB88-vdW and 0.29 (25%) in RPBE. In rev-vdW-DF2, all of them were too strong. RPBE's error is mostly that of NH₃ and two alkanes, which it binds too weakly or not at all. In rev-vdW-DF2, 7 differences between them of over 0.2 eV (0.61 on average) were 25% off, and 100% had the right sign. So rev-vdW-DF2 missed our pass mark (0.2 eV and 25%, with differences under 50% off and 85% right in sign). Trends between faces are barely tested. No measured case had a halogen, a precursor or a large ligand, or was on Mo or a compound."], "members": [{"member": "HfN(100)", "rev-vdW-DF2": -1.0, "r²SCAN+rVV10": -1.3, "optB88-vdW": -1.19, "RPBE": -1.46}, {"member": "TiN(100)", "rev-vdW-DF2": -0.4, "r²SCAN+rVV10": -0.61, "optB88-vdW": -0.56, "RPBE": -0.79}, {"member": "ε-TaN(10-11)", "rev-vdW-DF2": -2.44, "r²SCAN+rVV10": -2.53, "optB88-vdW": -2.56, "RPBE": -2.76}], "agreement": {"margin": 0.05, "all methods but RPBE": {"on_each_member's_sign": {"agree": 3, "disagree": 0}, "on_each_pair's_order": {"agree": 3, "disagree": 0}}, "all methods": {"on_each_member's_sign": {"agree": 3, "disagree": 0}, "on_each_pair's_order": {"agree": 3, "disagree": 0}}, "r²SCAN+rVV10 against rev-vdW-DF2": {"on_each_member's_sign": {"agree": 3, "disagree": 0}, "on_each_pair's_order": {"agree": 3, "disagree": 0}, "mean_difference": -0.2, "mean_absolute_difference_as_percent_of_the_mean_size": 15.6, "mean_absolute_difference_in_changes_between_members_as_percent_of_their_mean_size": 10.3}, "optB88-vdW against rev-vdW-DF2": {"on_each_member's_sign": {"agree": 3, "disagree": 0}, "on_each_pair's_order": {"agree": 3, "disagree": 0}, "mean_difference": -0.157, "mean_absolute_difference_as_percent_of_the_mean_size": 12.2, "mean_absolute_difference_in_changes_between_members_as_percent_of_their_mean_size": 3.4}, "RPBE against rev-vdW-DF2": {"on_each_member's_sign": {"agree": 3, "disagree": 0}, "on_each_pair's_order": {"agree": 3, "disagree": 0}, "mean_difference": -0.39, "mean_absolute_difference_as_percent_of_the_mean_size": 30.5, "mean_absolute_difference_in_changes_between_members_as_percent_of_their_mean_size": 6.9}}}, {"quantity": "the barrier, as the rise from the reactants to the highest of them, the top and the products, in eV", "methods_and_checks": ["Plane-wave PAW DFT. rev-vdW-DF2 made the structures and vibrations, from starts that learned potentials proposed, and r²SCAN+rVV10, optB88-vdW and RPBE are single points on those structures. optB88-vdW is close kin to rev-vdW-DF2, so their agreement shows little, and RPBE has no dispersion, so it binds large fragments too weakly. A star marks what is adsorbed. Each fragment is alone in its cell on a clean face, where a film that grows is crowded and rough. Energies are electronic, with no zero-point energy unless they say so. Against 15 barriers of small molecules on Ru, Rh, Ir and NiAl, derived from measurements (three are those of functionals that match molecular beams, one of them RPBE), the mean absolute error was 0.41 eV (46% of the mean size) in rev-vdW-DF2, 0.50 (55%) in r²SCAN+rVV10, 0.35 (39%) in optB88-vdW and 0.16 (18%) in RPBE. On average rev-vdW-DF2 put the 7 from the gas 0.56 eV (77%) too low, the 5 splittings on the surface 0.29 eV (31%) too low and the 3 recombinations 0.28 eV (22%) too high. In rev-vdW-DF2, 29 differences between them of over 0.2 eV (0.87 on average) were 58% off, and 86% had the right sign. So rev-vdW-DF2 missed our pass mark (0.2 eV and 25%, with differences under 50% off and 85% right in sign). RPBE met it. Trends between faces are barely tested. No measured case had a halogen, a precursor or a large ligand, or was on Mo or a silicide."], "members": [{"member": "HfN(100)", "rev-vdW-DF2": 0.79, "r²SCAN+rVV10": 0.76, "optB88-vdW": 0.7, "RPBE": 0.74}, {"member": "TiN(100)", "rev-vdW-DF2": 0.96, "r²SCAN+rVV10": 0.93, "optB88-vdW": 0.87, "RPBE": 0.92}, {"member": "ε-TaN(10-11)", "rev-vdW-DF2": 0.27, "r²SCAN+rVV10": 0.37, "optB88-vdW": 0.23, "RPBE": 0.04}], "agreement": {"margin": 0.05, "all methods but RPBE": {"on_each_member's_sign": {"agree": 3, "disagree": 0}, "on_each_pair's_order": {"agree": 3, "disagree": 0}}, "all methods": {"on_each_member's_sign": {"agree": 2, "disagree": 0, "too_close_to_tell": 1}, "on_each_pair's_order": {"agree": 3, "disagree": 0}}, "r²SCAN+rVV10 against rev-vdW-DF2": {"on_each_member's_sign": {"agree": 3, "disagree": 0}, "on_each_pair's_order": {"agree": 3, "disagree": 0}, "mean_difference": 0.0133, "mean_absolute_difference_as_percent_of_the_mean_size": 7.9, "mean_absolute_difference_in_changes_between_members_as_percent_of_their_mean_size": 18.8}, "optB88-vdW against rev-vdW-DF2": {"on_each_member's_sign": {"agree": 3, "disagree": 0}, "on_each_pair's_order": {"agree": 3, "disagree": 0}, "mean_difference": -0.0733, "mean_absolute_difference_as_percent_of_the_mean_size": 10.9, "mean_absolute_difference_in_changes_between_members_as_percent_of_their_mean_size": 7.2}, "RPBE against rev-vdW-DF2": {"on_each_member's_sign": {"agree": 2, "disagree": 0, "too_close_to_tell": 1}, "on_each_pair's_order": {"agree": 3, "disagree": 0}, "mean_difference": -0.107, "mean_absolute_difference_as_percent_of_the_mean_size": 15.8, "mean_absolute_difference_in_changes_between_members_as_percent_of_their_mean_size": 27.5}}}]}